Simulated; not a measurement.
{"material": "I4/mmm Sr₂ZnN₂(001) on Pnma GeSe(100)", "family": "junctions of semiconductors and insulators", "design": {"substrate": "GeSe", "film": "Sr2ZnN2", "fit": 1}, "method": "One abrupt interface between two stoichiometric slabs in vacuum, at 0 K, with the film strained to the substrate. Indices are on the axes of each space group's standard setting. Each crystal was relaxed beforehand in r²SCAN+rVV10 in VASP. The learned potential PET-MAD ranked its faces and endings, and with D3 chose the arrangement, and but for magnetic metals and some other magnets set the film's thinning and inner displacements and each slab's far face, which DFT holds as they are. r²SCAN+rVV10 in our DFT code (PAW, 480 eV, dipole correction) relaxed up to 6 Å on each side of the interface, and the same atoms of each slab alone, for up to three pairs of endings. The values are those of the pair with the highest work of separation less the cost of its two cuts, which is the potential's less what the bare slabs gain in DFT. Band edges are those of the unstrained bulk crystals in HSE06, plus any spin–orbit shift from r²SCAN in VASP, lined up by the atoms' potentials in each slab's middle, and followed to the interface along any field there.", "check_against_measurements": {"summary": "The valence offsets were compared with published measurements on 103 pairs, whatever face was measured, and the conduction offsets on 40, many of them derived from measured gaps. They were 0.91 and 0.93 eV off (root mean square). Half of the valence offsets were within 0.38 eV, but 19 missed by over 1 eV, and the worst by 3.9 eV. Sorted afterwards, those with a face that is said to be made neutral by a partly filled plane, or with a warning of a field, did no better than predicting no change, and those with a gap of over 6 eV were about 1.2 eV off. The work and the dipole are unchecked. About a fifth of the library was added after this comparison: most of its magnets, ordered alloys and semimetals, every crystal of over 24 atoms, and those with Pr, Nd or a noble gas.", "properties": {"valence offset": {"bar": "missed, with a mean error in a change of 0.92 eV, against a bar of 0.35 and 1.76 for predicting no change", "least_change_taken_as_resolved": "0.95 eV"}, "conduction offset": {"bar": "missed, with a mean error in a change of 0.70 eV, against a bar of 0.35 and 1.42 for predicting no change", "least_change_taken_as_resolved": "0.95 eV"}}}, "known_limit": "Our DFT code often warns that a k-mesh, which is shifted off Γ, lacks the crystal's symmetry. For 107 bulk crystals with that warning, the HSE06 gaps were within 0.1 eV of VASP's. Its effect on the slabs is untested.", "warnings": ["Nothing tests how far the two crystals would react in time, or whether this interface could be grown. Other faces, endings or oxygen contents can give very different values."], "caution": "Some of these results are doubtful; see the notes after them.", "substrate": {"formula": "GeSe", "space_group": "Pnma", "lattice_lengths_A": [10.904, 3.785, 4.571], "face": "(100)", "cells_in_the_ending": 1, "outer_planes_before_relaxing": "GeSe, GeSe at 2.6 Å", "on_the_relaxed_bare_face": "each element's outermost atom lies at a depth of 0.0 Å for Ge and 0.2 Å for Se", "hse06_gap_eV": 1.33, "r2scan_rvv10_gap_without_spin_orbit_coupling_eV": 1.04, "spin_orbit_coupling_included": true, "bare_ionisation_energy_eV": 4.96, "bare_electron_affinity_eV": 3.63}, "film": {"formula": "Sr2ZnN2", "space_group": "I4/mmm", "lattice_lengths_A": [3.841, 3.841, 12.784], "face": "(001)", "cells_in_the_ending": 1, "outer_planes_before_relaxing": "SrN, Zn at 2.0 Å", "on_the_relaxed_bare_face": "each element's outermost atom lies at a depth of 0.0 Å for Sr, 0.3 Å for N and 2.1 Å for Zn", "note": "The lattice lengths are the unstrained crystal's, and the bare levels the strained film's.", "hse06_gap_eV": 1.62, "r2scan_rvv10_gap_without_spin_orbit_coupling_eV": 1.08, "spin_orbit_coupling_included": true, "bare_ionisation_energy_eV": 2.11, "bare_electron_affinity_eV": 0.48}, "fit": "5 cells of Sr₂ZnN₂(001) on 4 of GeSe(100), with [010] along [010], in 69.2 Å² and 180 atoms; the film is strained by −1.5% and −4.8% in the plane and +1.6% along its normal", "values": {"valence_offset_eV": 0.62, "conduction_offset_eV": 0.91, "work_of_separation_J_per_m2": 0.69, "shortest_distance_across_A": 3.22, "interface_dipole_eV": -2.24, "alignment": "staggered (type II), with the lower conduction edge in GeSe and the higher valence edge in Sr₂ZnN₂"}, "standard_errors": {"valence_offset_eV": 0.2, "conduction_offset_eV": 0.2, "interface_dipole_eV": 0.2}, "definitions": {"valence_offset_eV": "The film's valence edge less the substrate's.", "conduction_offset_eV": "The film's conduction edge less the substrate's.", "work_of_separation_J_per_m2": "The energy to part the interface into two relaxed slabs, with the film still strained.", "shortest_distance_across_A": "The shortest distance between an atom of the substrate and one of the film.", "interface_dipole_eV": "How far joining raises the film's levels against the substrate's, from where a common vacuum level puts them.", "standard_errors": "Rough allowances for tied endings, a field in a slab, charge in r²SCAN's bands or a semimetal's gap on the k-mesh. They aren't statistical, and leave out the method's own error."}, "search": ["the learned potential PET-MAD, with D3's dispersion, relaxed 32 placings, and has a work of separation of 0.74 J/m² for this one", "GeSe ends, before relaxing and in one cell of its face, in GeSe, GeSe at 2.6 Å", "Sr₂ZnN₂ ends, before relaxing and in one cell of its face, in SrN, Zn at 2.0 Å"], "other_endings": [], "bonding": "shortest distance across 3.22 Å (Sr–Se, the film's atom first); contacts within 1.17 times their covalent radii and 0.7 Å of both atoms' shortest: Sr–Se 5.8 per nm² at 3.22–3.43 Å, Sr–Ge 8.7 per nm² at 3.51–3.68 Å", "structure": {"cell_A": [[3.785, 0.0, 0.0], [0.0, 18.284, 0.0], [0.0, 0.0, 64.8]], "symbols": "Ge Se Se Ge Ge Se Se Ge Ge Se Se Ge Ge Se Se Ge Ge Se Se Ge Ge Se Se Ge Ge Se Se Ge Ge Se Se Ge Ge Se Se Ge Ge Se Se Ge Ge Se Se Ge Ge Se Se Ge Ge Se Se Ge Ge Se Se Ge Ge Se Se Ge Ge Se Se Ge Ge Se Se Ge Ge Se Se Ge Ge Se Se Ge Ge Se Se Ge Sr N Zn N Sr Sr N Zn N Sr Sr N Zn N Sr Sr N Zn N Sr Sr N Zn N Sr Sr N Zn N Sr Sr N Zn N Sr Sr N Zn N Sr Sr N Zn N Sr Sr N Zn N Sr Sr N Zn N Sr Sr N Zn N Sr Sr N Zn N Sr Sr N Zn N Sr Sr N Zn N Sr Sr N Zn N Sr Sr N Zn N Sr Sr N Zn N Sr Sr N Zn N Sr Sr N Zn N Sr", "substrate_atoms": 80, "positions_from_the_learned_potential_A": [[2.83, 2.82, 6.69], [0.94, 4.54, 6.9], [2.84, 2.26, 9.16], [0.94, 0.55, 9.38], [2.84, 4.04, 12.21], [0.95, 2.34, 12.47], [2.84, 0.05, 14.7], [0.95, 1.75, 14.97], [2.84, 2.82, 17.66], [0.95, 4.52, 17.93], [2.84, 2.23, 20.15], [0.95, 0.53, 20.42], [2.84, 4.04, 23.11], [0.95, 2.34, 23.38], [2.84, 0.05, 25.61], [0.95, 1.75, 25.87], [2.84, 2.84, 28.52], [0.94, 4.53, 28.82], [2.83, 2.18, 31.16], [0.94, 0.46, 31.37], [2.83, 7.39, 6.69], [0.94, 9.11, 6.9], [2.84, 6.83, 9.16], [0.94, 5.12, 9.38], [2.84, 8.61, 12.21], [0.95, 6.91, 12.47], [2.84, 4.62, 14.7], [0.95, 6.33, 14.97], [2.84, 7.39, 17.66], [0.95, 9.09, 17.93], [2.84, 6.81, 20.15], [0.95, 5.1, 20.42], [2.84, 8.61, 23.11], [0.95, 6.91, 23.38], [2.84, 4.62, 25.61], [0.95, 6.33, 25.87], [2.84, 7.38, 28.61], [0.94, 9.1, 28.87], [2.84, 6.7, 31.17], [0.95, 4.94, 31.32], [2.83, 11.96, 6.69], [0.94, 13.68, 6.9], [2.84, 11.4, 9.16], [0.94, 9.69, 9.38], [2.84, 13.18, 12.21], [0.95, 11.48, 12.47], [2.84, 9.19, 14.7], [0.95, 10.9, 14.97], [2.84, 11.96, 17.66], [0.95, 13.66, 17.93], [2.84, 11.38, 20.15], [0.95, 9.67, 20.42], [2.84, 13.18, 23.11], [0.95, 11.48, 23.38], [2.84, 9.19, 25.61], [0.95, 10.9, 25.87], [2.84, 12.01, 28.61], [0.94, 13.71, 28.9], [2.84, 11.36, 31.18], [0.94, 9.62, 31.31], [2.83, 16.53, 6.69], [0.94, 18.25, 6.9], [2.84, 15.98, 9.16], [0.94, 14.27, 9.38], [2.84, 17.75, 12.21], [0.95, 16.05, 12.47], [2.84, 13.76, 14.7], [0.95, 15.47, 14.97], [2.84, 16.53, 17.66], [0.95, 18.23, 17.93], [2.84, 15.95, 20.15], [0.95, 14.24, 20.42], [2.84, 17.75, 23.11], [0.95, 16.05, 23.38], [2.84, 13.76, 25.61], [0.95, 15.47, 25.87], [2.83, 16.61, 28.54], [0.94, 18.28, 28.87], [2.83, 15.95, 31.16], [0.94, 14.25, 31.34], [0.95, 11.9, 58.11], [2.84, 13.73, 57.76], [2.84, 13.73, 55.95], [2.84, 13.73, 54.12], [0.94, 11.9, 53.92], [2.84, 13.73, 51.54], [0.95, 11.9, 51.31], [0.95, 11.9, 49.48], [0.95, 11.9, 47.65], [2.84, 13.73, 47.43], [0.95, 11.9, 45.04], [2.84, 13.73, 44.81], [2.84, 13.73, 42.99], [2.84, 13.73, 41.16], [0.95, 11.9, 40.93], [2.84, 13.73, 38.53], [0.95, 11.9, 38.39], [0.94, 15.54, 36.52], [0.94, 15.52, 34.72], [2.83, 13.66, 34.27], [0.95, 8.25, 58.11], [2.84, 10.07, 57.76], [2.84, 10.07, 55.95], [2.84, 10.07, 54.12], [0.94, 8.24, 53.92], [2.84, 10.07, 51.54], [0.95, 8.24, 51.31], [0.95, 8.24, 49.48], [0.95, 8.24, 47.65], [2.84, 10.07, 47.43], [0.95, 8.24, 45.04], [2.84, 10.07, 44.81], [2.84, 10.07, 42.99], [2.84, 10.07, 41.16], [0.95, 8.24, 40.93], [2.84, 10.08, 38.55], [0.95, 8.25, 38.41], [0.94, 11.89, 36.56], [0.94, 11.86, 34.77], [2.83, 10.05, 34.33], [0.95, 4.59, 58.11], [2.84, 6.41, 57.76], [2.84, 6.42, 55.95], [2.84, 6.41, 54.12], [0.94, 4.59, 53.92], [2.84, 6.42, 51.54], [0.95, 4.59, 51.31], [0.95, 4.59, 49.48], [0.95, 4.59, 47.65], [2.84, 6.42, 47.43], [0.95, 4.59, 45.04], [2.84, 6.41, 44.81], [2.84, 6.42, 42.99], [2.84, 6.41, 41.16], [0.95, 4.59, 40.93], [2.84, 6.42, 38.56], [0.95, 4.59, 38.38], [0.94, 8.25, 36.59], [0.93, 8.23, 34.8], [2.83, 6.43, 34.37], [0.95, 0.93, 58.11], [2.84, 2.76, 57.76], [2.84, 2.76, 55.95], [2.84, 2.76, 54.12], [0.94, 0.93, 53.92], [2.84, 2.76, 51.54], [0.95, 0.93, 51.31], [0.95, 0.93, 49.48], [0.95, 0.93, 47.65], [2.84, 2.76, 47.43], [0.95, 0.93, 45.04], [2.84, 2.76, 44.81], [2.84, 2.76, 42.99], [2.84, 2.76, 41.16], [0.95, 0.93, 40.93], [2.84, 2.75, 38.53], [0.95, 0.93, 38.34], [0.94, 4.59, 36.56], [0.93, 4.59, 34.76], [2.83, 2.76, 34.31], [0.95, 15.56, 58.11], [2.84, 17.39, 57.76], [2.84, 17.39, 55.95], [2.84, 17.38, 54.12], [0.94, 15.56, 53.92], [2.84, 17.39, 51.54], [0.95, 15.56, 51.31], [0.95, 15.56, 49.48], [0.95, 15.56, 47.65], [2.84, 17.39, 47.43], [0.95, 15.56, 45.04], [2.84, 17.39, 44.81], [2.84, 17.39, 42.99], [2.84, 17.39, 41.16], [0.95, 15.56, 40.93], [2.84, 17.38, 38.51], [0.95, 15.56, 38.35], [0.94, 0.92, 36.51], [0.93, 0.92, 34.71], [2.83, 17.34, 34.23]], "relaxed_positions_A": [[2.83, 2.82, 6.69], [0.94, 4.54, 6.9], [2.84, 2.26, 9.16], [0.94, 0.55, 9.38], [2.84, 4.04, 12.21], [0.95, 2.34, 12.47], [2.84, 0.05, 14.7], [0.95, 1.75, 14.97], [2.84, 2.82, 17.66], [0.95, 4.52, 17.93], [2.84, 2.23, 20.15], [0.95, 0.53, 20.42], [2.84, 4.04, 23.11], [0.95, 2.34, 23.38], [2.84, 0.05, 25.61], [0.95, 1.75, 25.87], [2.84, 2.81, 28.54], [0.94, 4.53, 28.81], [2.84, 2.16, 31.14], [0.94, 0.44, 31.38], [2.83, 7.39, 6.69], [0.94, 9.11, 6.9], [2.84, 6.83, 9.16], [0.94, 5.12, 9.38], [2.84, 8.61, 12.21], [0.95, 6.91, 12.47], [2.84, 4.62, 14.7], [0.95, 6.33, 14.97], [2.84, 7.39, 17.66], [0.95, 9.09, 17.93], [2.84, 6.81, 20.15], [0.95, 5.1, 20.42], [2.84, 8.61, 23.11], [0.95, 6.91, 23.38], [2.84, 4.62, 25.61], [0.95, 6.33, 25.87], [2.84, 7.36, 28.61], [0.94, 9.1, 28.86], [2.84, 6.71, 31.15], [0.95, 4.94, 31.32], [2.83, 11.96, 6.69], [0.94, 13.68, 6.9], [2.84, 11.4, 9.16], [0.94, 9.69, 9.38], [2.84, 13.18, 12.21], [0.95, 11.48, 12.47], [2.84, 9.19, 14.7], [0.95, 10.9, 14.97], [2.84, 11.96, 17.66], [0.95, 13.66, 17.93], [2.84, 11.38, 20.15], [0.95, 9.67, 20.42], [2.84, 13.18, 23.11], [0.95, 11.48, 23.38], [2.84, 9.19, 25.61], [0.95, 10.9, 25.87], [2.84, 11.98, 28.61], [0.94, 13.7, 28.89], [2.84, 11.38, 31.17], [0.94, 9.63, 31.31], [2.83, 16.53, 6.69], [0.94, 18.25, 6.9], [2.84, 15.98, 9.16], [0.94, 14.27, 9.38], [2.84, 17.75, 12.21], [0.95, 16.05, 12.47], [2.84, 13.76, 14.7], [0.95, 15.47, 14.97], [2.84, 16.53, 17.66], [0.95, 18.23, 17.93], [2.84, 15.95, 20.15], [0.95, 14.24, 20.42], [2.84, 17.75, 23.11], [0.95, 16.05, 23.38], [2.84, 13.76, 25.61], [0.95, 15.47, 25.87], [2.84, 16.57, 28.57], [0.94, 18.26, 28.87], [2.84, 15.94, 31.15], [0.94, 14.23, 31.34], [0.95, 11.9, 58.11], [2.84, 13.72, 57.76], [2.84, 13.72, 55.94], [2.83, 13.72, 54.12], [0.94, 11.89, 53.92], [2.84, 13.72, 51.53], [0.94, 11.89, 51.31], [0.94, 11.89, 49.48], [0.94, 11.89, 47.65], [2.84, 13.72, 47.42], [0.94, 11.89, 45.04], [2.84, 13.72, 44.81], [2.84, 13.72, 42.99], [2.84, 13.72, 41.16], [0.94, 11.89, 40.93], [2.84, 13.72, 38.54], [0.94, 11.9, 38.37], [0.94, 15.53, 36.5], [0.94, 15.53, 34.69], [2.83, 13.67, 34.25], [0.95, 8.24, 58.11], [2.84, 10.06, 57.76], [2.84, 10.07, 55.94], [2.83, 10.06, 54.12], [0.94, 8.24, 53.92], [2.84, 10.07, 51.53], [0.94, 8.24, 51.31], [0.94, 8.24, 49.48], [0.94, 8.24, 47.65], [2.84, 10.07, 47.42], [0.94, 8.24, 45.04], [2.84, 10.06, 44.81], [2.84, 10.07, 42.99], [2.84, 10.06, 41.16], [0.94, 8.24, 40.93], [2.84, 10.07, 38.56], [0.94, 8.24, 38.4], [0.94, 11.89, 36.55], [0.94, 11.87, 34.74], [2.83, 10.06, 34.33], [0.95, 4.58, 58.11], [2.84, 6.41, 57.76], [2.84, 6.41, 55.94], [2.83, 6.41, 54.12], [0.94, 4.58, 53.92], [2.84, 6.41, 51.53], [0.94, 4.58, 51.31], [0.94, 4.58, 49.48], [0.94, 4.58, 47.65], [2.84, 6.41, 47.42], [0.94, 4.58, 45.04], [2.84, 6.41, 44.81], [2.84, 6.41, 42.99], [2.84, 6.41, 41.16], [0.94, 4.58, 40.93], [2.84, 6.41, 38.56], [0.94, 4.58, 38.36], [0.94, 8.25, 36.58], [0.94, 8.24, 34.78], [2.83, 6.44, 34.37], [0.95, 0.92, 58.11], [2.84, 2.75, 57.76], [2.84, 2.75, 55.94], [2.83, 2.75, 54.12], [0.94, 0.92, 53.92], [2.84, 2.75, 51.53], [0.94, 0.92, 51.31], [0.94, 0.92, 49.48], [0.94, 0.92, 47.65], [2.84, 2.75, 47.42], [0.94, 0.92, 45.04], [2.84, 2.75, 44.81], [2.84, 2.75, 42.99], [2.84, 2.75, 41.16], [0.94, 0.92, 40.93], [2.84, 2.75, 38.54], [0.94, 0.92, 38.33], [0.94, 4.59, 36.53], [0.94, 4.6, 34.73], [2.83, 2.77, 34.3], [0.95, 15.55, 58.11], [2.84, 17.38, 57.76], [2.84, 17.38, 55.94], [2.83, 17.38, 54.12], [0.94, 15.55, 53.92], [2.84, 17.38, 51.53], [0.94, 15.55, 51.31], [0.94, 15.55, 49.48], [0.94, 15.55, 47.65], [2.84, 17.38, 47.42], [0.94, 15.55, 45.04], [2.84, 17.38, 44.81], [2.84, 17.38, 42.99], [2.84, 17.38, 41.16], [0.94, 15.55, 40.93], [2.84, 17.37, 38.52], [0.94, 15.55, 38.33], [0.94, 0.91, 36.49], [0.94, 0.93, 34.68], [2.83, 17.34, 34.22]], "largest_force_eV_per_A": 0.044}, "notes_on_the_results": {"warnings": ["In the slab of Sr₂ZnN₂, the elements' potentials have shifted from the bulk's by amounts that differ by 0.29 eV, and their mean places its edges.", "Alone, the slab of Sr₂ZnN₂ has states deep in its gap, as a face that isn't fully reconstructed does. Its bare levels, the dipole and the work may therefore be far from a real surface's, and so may the line-up where the crystals hardly bond.", "In r²SCAN's narrower gaps the two crystals' bands overlap, so charge that passes between them may make the offsets too small.", "The calculated cell of GeSe differs in shape from its measured one by over 5%, so the fit and the strains may not be the real crystal's."]}, "run_times": ["structure search with the learned potential PET-MAD and D3 (180 atoms): 264 s on 16 vCPUs (AMD EPYC).", "r²SCAN+rVV10 potentials and edges of a bulk crystal in our DFT code, 2 runs (5 to 8 atoms): 4 to 7 s each on 16 vCPUs (AMD EPYC).", "HSE06 band edges of a bulk crystal in our DFT code, 2 runs (5 to 8 atoms): 6 to 10 s each on 16 vCPUs (AMD EPYC).", "r²SCAN+rVV10 relaxation of a slab in our DFT code, 2 runs (100 to 180 atoms): 878 to 5,555 s each on 16 vCPUs (Intel Xeon).", "r²SCAN+rVV10 single point of a slab in our DFT code (180 atoms): 1,536 s on 60 vCPUs (Intel Xeon).", "r²SCAN+rVV10 relaxation of a slab in our DFT code (80 atoms): 354 s on 16 vCPUs (Intel Xeon).", "r²SCAN+rVV10 single point of a slab in our DFT code (80 atoms): 152 s on 16 vCPUs (Intel Xeon).", "r²SCAN+rVV10 single point of a slab in our DFT code (100 atoms): 887 s on 16 vCPUs (Intel Xeon)."]}